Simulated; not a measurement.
{"formula": "Fr2Au2S3", "space_group": "C2/c", "property": "electric field gradients and quadrupole couplings", "method": {"name": "r²SCAN+rVV10", "program": "dft", "known_error": "These runs use's own PAW data, which differ from the ground state's."}, "notes": ["The gradients are for atoms at rest. Vzz is the tensor's principal value of largest size. A coupling is the size of eQVzz/h, for the isotope's tabulated quadrupole moment Q (Stone, IAEA, INDC(NDS)-0833, 2021). A site's number counts its element's sites in the structure's order.", "Spin–orbit coupling is left out, which can move the gradients at and beside Au. In our tests it moved some heavy elements' by next to nothing, and Bi's in Bi₂Se₃ by over half.", "We haven't compared a gradient at Fr with measurement, so the known error doesn't cover it.", "The remaining notes are on the crystal's structure and ground state.", "Nearly all the compounds of Fr from which the hull is built are copies of like elements' compounds, so a missing competing phase is likelier than usual.", "The gap in r²SCAN+rVV10 is typically 20 to 30% too narrow, by our tests."], "caution": "Some of these results are doubtful; see the notes after them.", "structure": {"cell": {"a": 9.569, "b": 12.974, "c": 7.114, "beta": 90.27}, "sites": [["Fr", "8f", 0.2311, 0.1001, 0.134], ["Au", "8f", 0.0611, 0.2944, 0.4597], ["S", "4e", 0, 0.4218, 0.25], ["S", "8f", 0.0954, 0.1624, 0.6722]], "relaxed_in": "r²SCAN+rVV10", "starting_structure": "a guess, made by putting other elements into another crystal's structure, with its cell estimated from like compounds, by learned potentials and a fit to DFT's volumes"}, "values": {"sites": {"Fr": {"Vzz_1e21_V_per_m2": -7.67, "asymmetry": 0.9}, "Au": {"Vzz_1e21_V_per_m2": -57.7, "asymmetry": 0.1, "Vzz_axis": "towards a neighbouring S", "isotope": "197Au", "quadrupole_coupling_size_MHz": 764, "highest_NQR_line_MHz": 382}, "S1": {"Vzz_1e21_V_per_m2": -11.3, "asymmetry": 0.24, "isotope": "33S", "quadrupole_coupling_size_MHz": 19.0, "highest_NQR_line_MHz": 9.58}, "S2": {"Vzz_1e21_V_per_m2": 23.6, "asymmetry": 0.66, "isotope": "33S", "quadrupole_coupling_size_MHz": 39.6, "highest_NQR_line_MHz": 21.2}}}, "ground_state": {"method": "r²SCAN+rVV10", "program": "dft", "energy_above_hull_meV_per_atom": 0, "magnetic_order": "none"}, "notes_on_the_results": {"notes": ["Among the atoms of Au, Vzz lies along 2 different directions.", "By Löwdin's projections in the DFT code, Au's d orbitals hold 9.67 electrons, and dxy + dx²−y² − (dxz + dyz)/2 − dz² is +0.27, with z along the axis of Vzz. These counts move charge from anions to cations, so they compare only between sites with like neighbours, and to about 0.03 electron. A positive imbalance makes Vzz more positive, but uneven p orbitals, which aren't counted, often outweigh it.", "The gradient at Au is less sure than the known error says. Those of linear gold(I) were 11 to 38% too small, and those of square-planar gold(III) up to 1.9 mm/s off, most of all where the measured one is near zero.", "Where the asymmetry is near 1, Vzz's sign and axis say little."]}, "run_times": {"this_property": ["r²SCAN+rVV10 single point with electric field gradients (14 atoms, 90 k-points): 44 s on 4 vCPUs (Intel Xeon).", "r²SCAN+rVV10 single point (14 atoms, 90 k-points): 34 s on 16 vCPUs (Intel Xeon).", "Together these used 12 vCPU-minutes."]}}